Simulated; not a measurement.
{"formula": "MgI2", "space_group": "P-3m1", "property": "relaxed structure and ground state", "method": {"name": "vdW-DF2", "program": "VASP 6.6.1", "in_general": "The crystal is relaxed with density functional theory in VASP, a plane-wave PAW code, using vdW-DF2, a nonlocal van der Waals functional, with spin. DFT starts from a learned potential's guess (PET-MAD or PET-OMat) where that lies near the starting structure, and from the starting structure too where the guess goes far. A few collinear magnetic orders are tried wherever a moment survives, and the relaxation keeps the starting symmetry unless such an order lowers it. All this is at 0 K, for perfectly ordered crystals, without zero-point energy, spin–orbit coupling or a Hubbard U. VASP gives the energies, forces and stresses, and our own optimiser moves the atoms and the cell, with the stress corrected for the finite cutoff.", "caveats": ["Spin–orbit coupling, which is left out, may narrow this gap. In our tests on 207 iodides, pooled over methods from PBE and r²SCAN to hybrids and G₀W₀, it took 0.2 eV off the gap in the median, and up to 0.5."]}, "structure": {"cell": {"a": 4.304, "c": 7.061}, "sites": [["Mg", "1a", 0, 0, 0], ["I", "2d", "1/3", "2/3", 0.2403]], "relaxed_in": "vdW-DF2", "starting_structure": "a measured one from the Crystallography Open Database", "before_relaxation": {"space_group": "P-3m1", "cell": {"a": 4.154, "c": 6.862}, "sites": [["Mg", "1a", 0, 0, 0], ["I", "2d", "1/3", "2/3", 0.2424]]}}, "values": {"volume_Å3_per_atom": 37.76, "density_g_per_cm3": 4.08, "formation_energy_eV_per_atom": -1.11, "band_gap_eV": 3.14, "least_direct_gap_eV": 3.14, "magnetic_order": "none"}, "measured": ["Measured at 150 K: a = 4.154 Å and c = 6.862 Å (Brogan et al., Acta Crystallographica C, 2003; COD 2013551). The relaxed volume is 10.5% larger. In the measured cell, the relaxed fractional coordinates put every atom within 0.02 Å of its measured place."], "notes_on_the_results": {"notes": ["Relaxed MgI₂: space group P-3m1, 3 atoms in the primitive cell, 37.76 Å³ per atom, 4.08 g/cm³", "Neighbours: Mg has 6 I at 3.01 Å [MgI₆ octahedron]. I has 3 Mg at 3.01 Å.", "The strongest bonds, judged by their lengths, form layers, and the shortest contact between those is I–I at 4.43 Å.", "Formation energy: −1.110 eV per atom, from hcp Mg (space group P6_3/mmc) and solid I₂ (space group Cmce).", "Magnetism: no moments survive from a start with parallel spins.", "Band gap (vdW-DF2): 3.14 eV, direct, at Γ. Spin–orbit coupling, which is left out, may narrow this gap. In our tests on 207 iodides, pooled over methods from PBE and r²SCAN to hybrids and G₀W₀, it took 0.2 eV off the gap in the median, and up to 0.5."]}, "run_times": {"this_calculation": ["VASP, vdW-DF2 single point (3 atoms, 75 k-points, spin-polarised, light settings): 23 s on 16 vCPUs (AMD EPYC).", "The learned potential PET-OMat, finite-difference Hessian to precondition DFT's relaxation, 2 runs (3 atoms): 9 s each on 4 vCPUs (AMD EPYC).", "VASP, vdW-DF2 relaxation, 2 runs (3 atoms): 51 s (75 k-points, 4 steps) and 54 s (240 k-points, 3 steps) on 16 vCPUs (AMD EPYC).", "VASP, vdW-DF2 single point with band energies (3 atoms, 108 k-points, bands at 72 k-points): 27 s on 16 vCPUs (AMD EPYC).", "Together these used 43 vCPU-minutes."]}}